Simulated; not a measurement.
{"formula": "Si2BP", "space_group": "I-42d", "property": "band gap", "method": {"name": "HSE06, without phonons or spin–orbit coupling, but for the values that name the coupling", "program": "dft"}, "structure": {"cell": {"a": 4.966, "c": 9.863}, "sites": [["Si", "8d", 0.2011, 0.25, 0.125], ["B", "4a", 0, 0, 0], ["P", "4b", 0, 0, 0.5]], "relaxed_in": "r²SCAN", "starting_structure": "a calculated one from the Alexandria database"}, "values": {"band_gap_eV": 0.95, "gap_type": "direct", "valence_top_at": "Γ", "conduction_bottom_at": "Γ", "least_direct_gap_eV": 0.95, "band_gap_with_spin_orbit_eV": 0.94}, "ground_state": {"method": "r²SCAN", "program": "dft", "energy_above_hull_meV_per_atom": 38, "band_gap_eV": 0.55, "magnetic_order": "none"}, "notes_on_the_results": {"notes": ["The gap with spin–orbit coupling is HSE06's, less the 0.01 eV that the coupling takes from the gap in r²SCAN on this structure."], "on_the_method": {"known_error": "In our tests on 27 semiconductors to which it gave under 1 eV, HSE06 missed the measured gap by 0.2 eV on average."}}, "run_times": {"this_property": ["HSE06 single point with band energies (8 atoms, 147 k-points, bands at 2 k-points): 3.3 min on 16 vCPUs (Intel Xeon).", "r²SCAN+SOC single point with band energies (8 atoms, 128 k-points, with a search for the band edges): 19 s on 16 vCPUs (Intel Xeon).", "Together these used 57 vCPU-minutes.", "Of these, the runs added for a study of the band edges with spin–orbit coupling used 5.1 vCPU-minutes."]}}